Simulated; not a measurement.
{"formula": "AgS3Br", "space_group": "P-1", "property": "relaxed structure and formation energy", "method": {"name": "r²SCAN+rVV10", "program": "dft", "known_error": "On layered crystals in our tests, it missed measured formation enthalpies by 0.08 eV per atom and volumes by 1.9% on average. Its competing phases and elements may have used any of our builds. Put on one zero, their energies agreed within 0.13 meV per atom in nine of ten, but about one magnetic run in fifty ended in another state."}, "notes": ["A learned potential took the relaxation's first steps, and DFT finished it. No distortion of lower symmetry was looked for, except any that an order of spins or orbitals brings, so the crystal may be unstable against one.", "The hull is built from a list of measured and predicted phases of these elements, in the same method. Most of those were relaxed by a learned potential and then loosely by DFT, which in a few left the potential's cell as it was.", "In our tests the cohesive energies of 22 transition metals missed by 0.4 eV per atom on average, and a compound carries its elements' errors in proportion.", "A label such as S1 counts that element's sites, in the structure's order.", "The formation energy is relative to fcc Ag, orthorhombic S₈ and solid Br₂.", "r²SCAN+rVV10 puts Cu's and Ag's filled d levels too high, so such a compound's gap is typically 0.6 to 1.1 eV too narrow, and can close."], "caution": "Some of these results are doubtful; see the notes after them.", "values": {"formation_energy_eV_per_atom": -0.119, "energy_above_hull_meV_per_atom": 56, "cohesive_energy_eV_per_atom": 2.89, "band_gap_eV": 1.68, "gap_is_direct": false, "least_direct_gap_eV": 2.08, "density_g_per_cm3": 3.69, "volume_Å3_per_atom": 25.54, "magnetic_order": "none", "dimensions_of_bonding": 2, "is_polar": false, "nearest_neighbours_Å": {"S–S": 2.06, "Ag–Br": 2.74}, "neighbours": {"Ag": "4 Br (2 at 2.74, 1 at 2.75 and 1 at 2.76 Å) and 3 Ag (1 at 2.94, 1 at 2.97 and 1 at 3.02 Å) [AgBr₄ tetrahedron, angles 102 to 115°]", "S1": "2 S at 2.06 and 2.07 Å (104° apart)", "S2": "2 S at 2.06 Å (105° apart)", "S3": "2 S at 2.06 and 2.07 Å (104° apart)", "Br": "4 Ag (2 at 2.74, 1 at 2.75 and 1 at 2.76 Å)"}, "lowest_mixture_of_other_formulas": [{"formula": "S", "share_of_atoms": 0.6}, {"formula": "AgBr", "space_group": "Fm-3m", "share_of_atoms": 0.4, "formation_energy_eV_per_atom": -0.436, "structure_is_from": "the Materials Project"}], "energy_above_that_mixture_meV_per_atom": 56}, "structure": {"cell": {"a": 4.39, "b": 4.371, "c": 13.678, "alpha": 91.93, "beta": 102.58, "gamma": 85.82}, "sites": [["Ag", "2i", 0.2301, 0.2267, -0.0007], ["S", "2i", 0.0784, 0.8788, 0.7049], ["S", "2i", 0.2812, 0.389, 0.3606], ["S", "2i", 0.3331, 0.9135, 0.5952], ["Br", "2i", 0.354, 0.7333, 0.1234]], "relaxed_in": "r²SCAN+rVV10", "before_relaxation": {"source": "a calculated one from the Alexandria database", "space_group": "P-1", "cell": {"a": 4.419, "b": 4.593, "c": 15.897, "alpha": 96.97, "beta": 91.31, "gamma": 93.25}, "sites": [["Ag", "2i", 0.2323, 0.2681, 0.0041], ["S", "2i", 0.1401, 0.8134, 0.6974], ["S", "2i", 0.2154, 0.4891, 0.3419], ["S", "2i", 0.4587, 0.7424, 0.6042], ["Br", "2i", 0.2781, 0.8099, 0.1032]]}}, "notes_on_the_results": {"notes": ["The crystal's relaxation moved far from the starting structure.", "Through its 4 Br, Ag shares edges with 4 Ag, and corners with 4 Ag (Ag–Br–Ag 105 to 106°). That count leaves out S.", "The strongest bonds, judged by their lengths, form layers and chains, and the shortest contact between those is S–S at 3.38 Å. That joins two of one kind of part, and not parts of different kinds.", "Another structure of this formula, one from Alexandria in space group P-1 too, lies 5 meV per atom above the crystal, which counts as a tie, and its volume is about 2% larger.", "No moments survive from a start with parallel spins.", "The band gap is indirect, from a point near k = (0.4, 0.52, −0.59) to Γ. The least direct gap lies at Γ. Here k is in the reciprocal axes of the conventional cell."]}, "run_times": {"relaxation_and_ground_state": ["The learned potential PET-MAD, first guess at the structure, which DFT may not use (10 atoms): 17 s on 4 vCPUs (AMD EPYC).", "r²SCAN+rVV10 single point (10 atoms, 36 k-points, spin-polarised): 6 s on 16 vCPUs (AMD EPYC).", "r²SCAN+rVV10 relaxation, 3 runs (10 atoms): from 3 s (48 k-points, 2 steps) to 36 s (36 k-points, 22 steps) on 16 vCPUs, summing to 51 s.", "r²SCAN+rVV10 single point with band energies (10 atoms, 48 k-points, bands at 135 k-points): 12 s on 16 vCPUs (Intel Xeon).", "r²SCAN+rVV10 single point with band energies, 2 runs (10 atoms, 48 k-points): 14 s (bands at 15 k-points) and 16 s (bands at 22 k-points) on 4 vCPUs (Intel Xeon).", "Together these used 22 vCPU-minutes."]}}